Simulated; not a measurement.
{"formula": "Ag3Ga8Al2", "space_group": "C2/m", "property": "relaxed structure and formation energy", "method": {"name": "r²SCAN", "program": "dft", "known_error": "On alloys and other crystals with few anions or none in our tests, it missed measured formation enthalpies by 0.05 eV per atom and volumes by 1.5% on average. Its competing phases and elements may have used any of our builds. Put on one zero, their energies agreed within 0.13 meV per atom in nine of ten, but about one magnetic run in fifty ended in another state."}, "notes": ["DFT took every step of the relaxation. No distortion of lower symmetry was looked for, except any that an order of spins or orbitals brings, so the crystal may be unstable against one.", "The hull is built from a list of measured and predicted phases of these elements, in the same method. Most of those were relaxed by a learned potential and then loosely by DFT, which in a few left the potential's cell as it was.", "In our tests the cohesive energies of 22 transition metals missed by 0.4 eV per atom on average, and a compound carries its elements' errors in proportion.", "The states at the Fermi level are averaged over about 0.1 eV.", "A label such as Ag1 counts that element's sites, in the structure's order.", "The formation energy is relative to fcc Ag, α-Ga and fcc Al.", "Our list of phases has no other structure of this formula, so none was compared."], "structure": {"cell": {"a": 12.413, "b": 8.525, "c": 4.48, "beta": 91.25}, "sites": [["Ag", "2a", 0, 0, 0], ["Ag", "4h", 0, 0.2185, 0.5], ["Ga", "4i", 0.1643, 0, 0.5825], ["Ga", "4i", 0.4379, 0, 0.7426], ["Ga", "8j", 0.1524, 0.2218, 0.0652], ["Al", "4i", 0.3251, 0, 0.2319]], "relaxed_in": "r²SCAN", "before_relaxation": {"source": "a calculated one from the Alexandria database", "space_group": "C2/m", "cell": {"a": 12.35, "b": 8.802, "c": 4.506, "beta": 97.24}, "sites": [["Ag", "2a", 0, 0, 0], ["Ag", "4h", 0, 0.2186, 0.5], ["Ga", "4i", 0.1743, 0, 0.6026], ["Ga", "4i", 0.438, 0, 0.73], ["Ga", "8j", 0.1527, 0.2247, 0.0901], ["Al", "4i", 0.3174, 0, 0.1941]]}}, "values": {"formation_energy_eV_per_atom": 0.103, "energy_above_hull_meV_per_atom": 123, "cohesive_energy_eV_per_atom": 2.86, "band_gap_eV": 0.0, "states_at_fermi_level_per_eV_per_atom": 0.32, "unenhanced_sommerfeld_coefficient_mJ_per_K2_per_mol_of_atoms": 0.74, "density_g_per_cm3": 6.55, "volume_Å3_per_atom": 18.23, "magnetic_order": "none", "dimensions_of_bonding": 3, "is_polar": false, "nearest_neighbours_Å": {"Ga–Ga": 2.55, "Ga–Al": 2.57, "Ag–Ga": 2.69}, "neighbours": {"Ag1": "8 Ga (4 at 2.69, 2 at 2.80 and 2 at 3.28 Å) and 4 Ag at 2.91 Å [cuboctahedron]", "Ag2": "8 Ga (6 at 2.74 to 2.78 and 2 at 3.13 Å), 2 Ag at 2.91 Å and 2 Al at 3.44 Å", "Ga1": "1 Al at 2.57 Å, 4 Ag (2 at 2.78, 1 at 2.80 and 1 at 3.28 Å) and 4 Ga (2 at 2.88 and 2 at 2.99 Å)", "Ga2": "3 Al (1 at 2.63, 1 at 2.66 and 1 at 2.94 Å), 4 Ga (1 at 2.69, 1 at 2.75 and 2 at 2.77 Å) and 2 Ag at 2.75 Å", "Ga3": "4 Ga at 2.55 to 2.99 Å, 3 Ag (1 at 2.69, 1 at 2.74 and 1 at 3.13 Å) and 2 Al at 2.74 and 2.94 Å", "Al": "8 Ga at 2.57 to 2.94 Å and 2 Ag at 3.44 Å"}, "lowest_mixture_of_other_formulas": [{"formula": "Ga", "share_of_atoms": 0.615}, {"formula": "AgAl", "space_group": "Pmmn", "share_of_atoms": 0.231, "formation_energy_eV_per_atom": -0.043, "structure_is_from": "Alexandria"}, {"formula": "Ag3Al", "space_group": "R3", "share_of_atoms": 0.154, "formation_energy_eV_per_atom": -0.064, "structure_is_from": "the Materials Project"}], "energy_above_that_mixture_meV_per_atom": 123}, "notes_on_the_results": {"notes": ["No moments survive from a start with parallel spins."]}, "run_times": {"relaxation_and_ground_state": ["The learned potential PET-MAD, first guess at the structure, which DFT may not use (13 atoms): 18 s on 4 vCPUs (AMD EPYC).", "r²SCAN single point, 4 runs (13 atoms): from 12 s (144 k-points, light settings) to 31 s (36 k-points, spin-polarised) on 4 vCPUs, summing to 68 s.", "r²SCAN single point, 4 runs (13 atoms): from 7 s (147 k-points, spin-polarised, light settings) to 11 s (384 k-points) on 16 vCPUs (AMD EPYC), summing to 37 s.", "r²SCAN relaxation, 7 runs (13 atoms): from 8 s (72 k-points, 5 steps) to 32 s (384 k-points, 9 steps) on 16 vCPUs (AMD EPYC), summing to 2.5 min.", "r²SCAN single point with band energies (13 atoms, 224 k-points, bands at 268 k-points): 15 s on 16 vCPUs (AMD EPYC).", "Together these used 60 vCPU-minutes."]}}